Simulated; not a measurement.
{"formula": "SrPbZn2O2S2", "space_group": "P3m1", "property": "spin–orbit splittings at the band edges", "method": {"name": "r²SCAN with spin–orbit coupling", "program": "dft", "known_error": "In our tests on 11 semiconductors with no atom heavier than tellurium, r²SCAN's split-off energies were typically 5% under the measured ones (in Carrier and Wei, arXiv:cond-mat/0403409), while its gaps are usually too narrow, and its spin splittings have had only one test against measurement (Sakano et al., arXiv:1205.3005)."}, "notes": ["The bands, and so the gap, were made self-consistent with spin–orbit coupling, with no atom moved.", "Coordinates of k are in the reciprocal axes of the conventional cell.", "The remaining notes are on the crystal's structure and ground state.", "The gap in r²SCAN is typically 20 to 30% too narrow, by our tests.", "With spin–orbit coupling a gap in r²SCAN is usually too narrow, so it needn't be nearer the real one than the gap without."], "structure": {"cell": {"a": 3.868, "c": 11.895}, "sites": [["Sr", "1a", 0, 0, 0], ["Pb", "1b", "1/3", "2/3", 0.4948], ["Zn", "1c", "2/3", "1/3", 0.2257], ["Zn", "1c", "2/3", "1/3", 0.7344], ["O", "1c", "2/3", "1/3", 0.0659], ["O", "1c", "2/3", "1/3", 0.5731], ["S", "1a", 0, 0, 0.2961], ["S", "1b", "1/3", "2/3", 0.8049]], "relaxed_in": "r²SCAN", "starting_structure": "a calculated one from the Open Quantum Materials Database"}, "values": {"r²SCAN_gap_without_the_coupling_eV": 2.74, "r²SCAN_gap_with_the_coupling_eV": 2.58, "valence_top_at": "near k = (0.16, 0.16, 0)", "conduction_bottom_at": "near k = (0.01, 0, 0.5)", "valence_spin_splitting_meV": 11, "conduction_spin_splitting_meV": 7, "conduction_spin_splitting_coefficient_α_eV_Å": 0.28}, "ground_state": {"method": "r²SCAN", "program": "dft", "energy_above_hull_meV_per_atom": 41, "magnetic_order": "none"}, "notes_on_the_results": {"notes": ["Without the coupling, neither edge is a threefold level that lies clear of the other bands, so no split-off energy is given.", "Spins at the valence edge: the band's two branches lie 11 meV apart. The edge is a valley away from the k-points at which time reversal makes them meet, so it has no linear coefficient.", "Spins at the conduction edge: the band's two branches lie 7.3 meV apart. The edge lies 0.013 Å⁻¹ from A, where time reversal makes them meet, and 1.3 meV lower than the band there. Near A they part by 2αk, with a linear coefficient α of 0.28 eV Å across [0 0 1] and next to nothing along it. The spins circle round the point at right angles to k, in Rashba's pattern. Their component along any one axis makes up at most 50% of their squared length, with each direction of k weighted by its splitting squared. Rashba's pattern makes up 100% of the spins' squared length, with the same weights."]}, "run_times": {"this_property": ["r²SCAN+SOC single point with band energies (8 atoms, 72 k-points, with a search for the band edges over many further k-points): 24 s on 16 vCPUs (Intel Xeon)."]}}